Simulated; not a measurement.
{"formula": "Ca2MgSi2O7", "space_group": "P-42_1m", "property": "the elastic constants, and the bulk, shear and Young's moduli", "method": {"name": "small strains, starting from the crystal as relaxed in vdW-DF3-opt2", "program": "VASP 6.6.1", "run_in": "vdW-DF3-opt2", "as_run": ["VASP strained the relaxed crystal, in vdW-DF3-opt2."], "in_general": "The cell is strained slightly along each independent direction, its atoms are relaxed, and the elastic constants are read from the stresses, in the ground state's own method and magnetic order. The moduli are Hill's means for a dense polycrystal at 0 K. They say how a perfect crystal gives at first, and nothing of when it yields or breaks. Our DFT code, VASP or ABINIT gives the forces and stresses, and our own scripts fit the constants to them. Outside our DFT code they also relax the atoms, and they correct VASP's stress for its cutoff."}, "notes": ["VASP strained the relaxed crystal, in vdW-DF3-opt2."], "values": {"bulk_modulus_in_GPa": 94, "shear_modulus_in_GPa": 39, "Young's_modulus_in_GPa": 103}, "structure": {"cell": {"a": 7.828, "c": 4.987}, "sites": [["Ca", "4e", 0.1678, 0.6678, 0.4954], ["Mg", "2a", 0, 0, 0], ["Si", "4e", 0.3587, 0.8587, 0.0692], ["O", "2c", 0, 0.5, 0.8103], ["O", "4e", 0.3585, 0.8585, 0.746], ["O", "8f", 0.0821, 0.1836, 0.7782]], "relaxed_in": "vdW-DF3-opt2", "starting_structure": "a calculated one from the Materials Project"}, "notes_on_the_results": {"notes": ["Elastic constants in GPa (atoms relaxed under strains of about 1%, x along a and y in the plane of a and b): C₁₁ = 152, C₁₂ = 85.4, C₁₃ = 52.7, C₃₃ = 159, C₄₄ = 28.2, C₆₆ = 60.0.", "A polycrystal, by Hill's mean: bulk modulus 93.5 GPa, shear modulus 39.2 GPa, Young's modulus 103 GPa, Poisson's ratio 0.32."]}, "run_times": {"this_calculation": ["The learned potential PET-OMat, finite-difference Hessian to precondition DFT's relaxation, 5 runs (24 atoms): 12 to 19 s each on 4 vCPUs (Intel Xeon), summing to 83 s.", "VASP, vdW-DF3-opt2 relaxation in a fixed cell for the elastic constants, 5 runs (24 atoms, 72 k-points): from 2.2 min (2 steps) to 6.0 min (3 steps) on 32 vCPUs, summing to 22 min.", "Together these used 12 vCPU-hours."]}}